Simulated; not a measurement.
{"formula": "MgTiIrGa", "space_group": "F-43m", "property": "dielectric response", "method": {"name": "r²SCAN perturbation theory, at 0 K", "program": "dft"}, "notes": ["In our tests on crystals that have gaps under 1.5 eV and no Pb or Bi, the electronic permittivity was up to 40% off.", "The indices and the reflectance, at normal incidence, hold well below the gap and above the vibrations, and the polarisability is by Clausius and Mossotti's relation.", "The listed frequencies are harmonic, at Γ and transverse, with each degenerate set given once. Stability away from Γ wasn't calculated.", "The static permittivity is for a cell that keeps its shape, so it leaves out any part from a piezoelectric strain.", "The values leave out spin–orbit coupling.", "The remaining notes are on the crystal's structure and ground state.", "In an intermetallic compound, boride, carbide or silicide of a transition metal, the gap in r²SCAN can be too wide as well as too narrow."], "caution": "Some of these results are doubtful; see the notes after them.", "structure": {"cell": {"a": 6.202}, "sites": [["Mg", "4a", 0, 0, 0], ["Ti", "4c", 0.25, 0.25, 0.25], ["Ir", "4b", 0.5, 0.5, 0.5], ["Ga", "4d", 0.75, 0.75, 0.75]], "relaxed_in": "r²SCAN", "starting_structure": "a calculated one from the Open Quantum Materials Database"}, "values": {"static_permittivity": 35.5, "electronic_permittivity": 19.4, "ionic_permittivity": 16.2, "refractive_index": 4.4, "principal_refractive_indices": [4.402, 4.402, 4.402], "birefringence": 0.0, "reflectance_below_the_gap": 0.397, "electronic_polarisability_Å3_per_formula_unit": 12.2, "static_permittivity_tensor": [[35.5, 0, 0], [0, 35.5, 0], [0, 0, 35.5]], "electronic_permittivity_tensor": [[19.4, 0, 0], [0, 19.4, 0], [0, 0, 19.4]], "born_charges_e": [{"site": "Mg", "mean": 2.17}, {"site": "Ti", "mean": 2.38}, {"site": "Ir", "mean": -6.12}, {"site": "Ga", "mean": 1.56}], "infrared_active_frequencies_cm-1": [154, 214, 341], "permittivity_that_each_adds": [13.6, 2.49, 0.08], "other_optical_frequencies_cm-1": [], "highest_polar_longitudinal_frequency_cm-1": 342}, "ground_state": {"method": "r²SCAN", "program": "dft", "energy_above_hull_meV_per_atom": 18, "magnetic_order": "none"}, "notes_on_the_results": {"notes": ["The k-mesh may be coarse for the vibrations. It wasn't refined further, since a small error in their forces would change the static permittivity by under 4%.", "The least direct gap is only 1.38 eV in r²SCAN, whose gaps are usually too narrow, so the electronic permittivity and the figures that grow with it may be too large. In our tests r²SCAN's ε∞ was 7% above measurement in GaAs, but 29% in Cu₂O, whose band edge has d states.", "Of the 16.2 that the ions add to the mean permittivity, 13.6 comes from the vibration at 154 cm⁻¹ (kinetic energy 44% Ga, 39% Ir and 13% Mg) and 2.49 from that at 214 cm⁻¹ (54% Ti, 31% Ga and 12% Mg). The polar vibrations' mean frequency, weighted by what each adds and taken over inverse squares, is 161 cm⁻¹.", "The lowest optical vibration's kinetic energy is 44% Ga, 39% Ir and 13% Mg, and the highest one's 68% Mg and 28% Ti."], "on_the_method": {"known_error": "In our tests against measurements, in r²SCAN, electronic permittivities over 5, in transition metals' compounds, were typically 16% too high (12 crystals), and static ones from 20 to 40 were 16% off (20, mostly measured at room temperature)."}}, "run_times": {"this_property": ["r²SCAN DFPT Γ-point phonons, permittivity and Born charges with their ground state (4 atoms, 7×7×7 k-mesh, further k-points of its own for the field's response): 21 s on 4 vCPUs (AMD EPYC)."]}}